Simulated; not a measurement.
{"formula": "MgHgSe2", "space_group": "Cm", "property": "lattice thermal conductivity", "of": {"temperature_K": 300}, "method": {"name": "the phonons' Boltzmann equation with three-phonon, four-phonon and isotope scattering, and wave-like tunnelling between branches, on forces from r²SCAN+rVV10", "program": "The DFT code, phono3py 4.13 and FourPhonon 1.3, with our own scripts for the force constants", "known_error": "In our test of r²SCAN near 300 K on 7 crystals with such strongly damped phonons, it was typically a factor of 1.4 from the measured value, and mostly too low."}, "notes": ["The crystal is taken as perfectly ordered, and any mixing of its elements on one kind of site, as in a solid solution, would usually lower the conductivity, and greatly if their masses differ widely.", "The conductivity is a mean over directions, for the perfect lattice as it is at 0 K, whether or not that survives to this temperature.", "The force constants were fitted to the forces in 250 randomly displaced supercells, with Born charges found by perturbation theory with r²SCAN.", "The strongest bonds set the cubic forces' share, which says little of a loosely held atom.", "The carriers' medians are weighted by the heat that each mode carries, and that of the free path needn't be the product of the other two. These medians follow whichever modes still carry the heat, so more scattering can raise them.", "The carriers' speed along a direction is only its part that way, and the figures that name no direction are of the mean.", "Branches are counted from the lowest at each wavevector.", "The phonons' mesh has 3,762 wavevectors, and a listed mode's share of the heat is that of all its equivalent wavevectors together. The modes nearest Γ also stand for the longer waves that the mesh misses, so their shares, and those of the lowest frequencies, depend on the mesh. The four-phonon rates are sampled at random, so the lifetime and share of a mode that is scattered mostly that way can be far off.", "Tunnelling between branches is in the conductivity, and is left out of the shares of the heat and of the medians.", "An element's sites are numbered in the order in which the structure lists them.", "Wavevectors q are in the reciprocal axes of the conventional cell.", "The values leave out spin–orbit coupling.", "The remaining notes are on the crystal's structure and ground state.", "Without spin–orbit coupling, a narrow gap in r²SCAN+rVV10 of a compound of Sb, Te, Hg or Tl can be too wide as well as too narrow."], "caution": "Some of these results are doubtful; see the notes after them.", "structure": {"cell": {"a": 7.422, "b": 3.966, "c": 7.361, "beta": 113.04}, "sites": [["Mg", "2a", 0, 0, 0], ["Hg", "2a", -0.0147, 0, 0.4928], ["Se", "2a", 0.2511, 0, 0.8348], ["Se", "2a", 0.625, 0, 0.2738]], "relaxed_in": "r²SCAN+rVV10", "starting_structure": "a calculated one from the Alexandria database"}, "values": {"conductivity_W_per_m_K": 1.3, "conductivity_by_axis_W_per_m_K": {"a": 1.2, "b": 1.0, "c": 1.1}, "principal_conductivities_W_per_m_K": [0.81, 1.0, 2.0], "isotopically_pure_conductivity_W_per_m_K": 1.3, "conductivity_in_100_nm_grains_W_per_m_K": 1.0, "conductivity_by_axis_within_one_100_nm_grain_W_per_m_K": {"a": 0.94, "b": 0.86, "c": 0.83}, "frequency_below_which_heat_is_carried_in_100_nm_grains_cm-1": {"50%": 52, "90%": 187}, "percent_of_heat_by_the_lowest_three_branches_in_100_nm_grains": 57, "lattice_thermal_diffusivity_mm2_per_s": 0.81, "isochoric_heat_capacity_MJ_per_m3_K": 1.58, "heat_carriers": {"median_free_path_nm": 7.3, "median_speed_km_per_s": 1.6, "median_lifetime_ps": 4.4, "percent_of_heat_capacity_that_carries_half_the_heat": 1.9}, "heat_carriers_along_the_best_direction": {"median_speed_km_per_s": 1.8, "median_lifetime_ps": 4.1, "percent_of_heat_capacity_that_carries_half_the_heat": 1.3}, "heat_carriers_along_the_worst_direction": {"median_speed_km_per_s": 1.1, "median_lifetime_ps": 13, "percent_of_heat_capacity_that_carries_half_the_heat": 0.28}, "frequency_below_which_heat_is_carried_cm-1": {"50%": 39, "90%": 178}, "percent_of_heat_by_frequency_cm-1": {"0 to 25": 38, "25 to 50": 20, "50 to 75": 18, "75 to 100": 5, "100 to 125": 5, "125 to 150": 2, "150 to 175": 2, "175 to 200": 5, "200 to 225": 3, "over 225": 3}, "percent_of_heat_by_branch": {"1": 13, "2": 21, "3": 32, "4": 9, "5": 6, "6": 3, "7 to 12": 16}, "modes_that_carry_the_most_heat": [{"branch": 3, "at": "q = (0, 0, 1/11)", "equivalent_wavevectors": 2, "frequency_cm-1": 20, "speed_km_per_s": 4.8, "lifetime_ps": 74, "percent_of_heat": 5.5}, {"branch": 3, "at": "q = (0, 1/19, 1/11)", "equivalent_wavevectors": 4, "frequency_cm-1": 22, "speed_km_per_s": 4.0, "lifetime_ps": 22, "percent_of_heat": 2.0}, {"branch": 3, "at": "q = (0, 1/19, 0)", "equivalent_wavevectors": 2, "frequency_cm-1": 15, "speed_km_per_s": 3.2, "lifetime_ps": 47, "percent_of_heat": 1.6}, {"branch": 3, "at": "q = (1/9, 0, −1/11)", "equivalent_wavevectors": 2, "frequency_cm-1": 16, "speed_km_per_s": 2.6, "lifetime_ps": 53, "percent_of_heat": 1.4}, {"branch": 3, "at": "q = (1/9, 0, 0)", "equivalent_wavevectors": 2, "frequency_cm-1": 24, "speed_km_per_s": 4.6, "lifetime_ps": 18, "percent_of_heat": 1.4}, {"branch": 1, "at": "q = (1/9, 1/19, −1/11)", "equivalent_wavevectors": 4, "frequency_cm-1": 10, "speed_km_per_s": 1.6, "lifetime_ps": 85, "percent_of_heat": 1.4}, {"branch": 1, "at": "q = (1/9, 0, −1/11)", "equivalent_wavevectors": 2, "frequency_cm-1": 8, "speed_km_per_s": 1.8, "lifetime_ps": 110, "percent_of_heat": 1.3}, {"branch": 3, "at": "q = (1/9, 1/19, 0)", "equivalent_wavevectors": 4, "frequency_cm-1": 25, "speed_km_per_s": 4.0, "lifetime_ps": 13, "percent_of_heat": 1.2}], "heat_capacity_weighted_anharmonic_linewidth_percent_of_frequency": 5.6, "cubic_forces_at_classical_thermal_displacements_percent_of_harmonic": 23, "four_phonon_percent_of_heat_carrying_phonons_scattering": 31, "tunnelling_percent_of_conductivity": 9}, "ground_state": {"method": "r²SCAN+rVV10", "program": "dft", "energy_above_hull_meV_per_atom": 58, "magnetic_order": "none"}, "notes_on_the_results": {"notes": ["The direction of the lowest principal value lies 31° from c.", "The conductivity would be 52% higher without four-phonon scattering, and 1% lower in the relaxation-time approximation.", "Our own correction for the longest sound waves, which phono3py's mesh samples poorly, gives 9% of the conductivity.", "The grains' walls are taken to scatter every phonon. The conductivity in grains includes 0.11 W/(m K) of tunnelling, which was calculated again with the walls' scattering added to the modes' widths. The values by axis within one grain include tunnelling.", "Tunnelling isn't calculated again for the mean values without four-phonon scattering and with one isotope of each element, but is held at 0.11 W/(m K).", "By the fitted force constants, the lowest optical mode at Γ is 37 cm⁻¹, moving the atoms mostly along a, with 49% of its kinetic energy on Se (45% on Se1), 38% on Hg and 13% on Mg; and the lowest mode of the waves that double the cell, at q = (0, 0, 1/2), is 21 cm⁻¹, moving the atoms mostly along b, with 96% of its kinetic energy on Hg. Under 40 cm⁻¹ the fit can be off by tens of cm⁻¹, and can hide a weak instability. A mode can be low because its atoms are heavy, so these shares needn't show which atom is held most loosely.", "At 300 K its phonons are strongly damped. Heat then also shifts their frequencies, which is left out, and can change the value by a third or more.", "A separate calculation of its harmonic spectrum, by frozen waves, found no imaginary mode at its own wavevectors.", "The remaining notes are on the crystal's structure and ground state.", "Another structure of this formula, one from Alexandria in space group Pmn2_1, lies 24 meV per atom below the crystal."]}, "run_times": {"this_property": ["Drawing of randomly displaced supercells: 2 s on 4 vCPUs (Intel Xeon).", "r²SCAN+rVV10 single point, 98 runs: from 7 s (32 atoms, 9 k-points) to 24 s (32 atoms, 24 k-points) on 16 vCPUs, summing to 19 min.", "r²SCAN+rVV10 single point, 156 runs: from 8 s (16 atoms, 12 k-points) to 41 s (20 atoms, 15 k-points) on 4 vCPUs, summing to 50 min.", "r²SCAN DFPT permittivity and Born charges with their ground state (4 atoms, 240 k-points, 1,183-point k-mesh for the density and further k-points of its own for the field's response): 97 s on 16 vCPUs (AMD EPYC).", "phono3py and FourPhonon, phonon Boltzmann transport with three-phonon scattering and randomly sampled four-phonon processes, after a fit of force constants to given forces (4 atoms, 3,762 three-phonon q-points): 10 min on 16 vCPUs (AMD EPYC).", "Together these used 12 vCPU-hours."]}}